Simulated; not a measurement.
{"formula": "Ba2P", "space_group": "Pnnm", "property": "Bader charges", "method": {"name": "r²SCAN+rVV10, with Bader's analysis of the density", "program": "our DFT code", "known_error": "In our tests on over 100 crystals, our DFT code's and VASP's mean charges of an element differed by 0.01 e in the median, and by about 0.3 e at most, in perchlorates, where our DFT code's match a calculation with all the electrons."}, "notes": ["A Bader charge is not an oxidation state: in a salt it's usually smaller, and in an alloy it also counts how the atoms share the space.", "Our own script averages the atoms' charges, and gives any maximum of the density on a bond between two like atoms of a non-metal or metalloid to those atoms.", "Electrons between the atoms, as in an electride, count as an atom's unless the density has a maximum there."], "caution": "The crystal's structure or ground state is in some doubt; see the notes after the results.", "structure": {"cell": {"a": 7.631, "b": 7.646, "c": 4.696}, "sites": [["Ba", "4g", 0.2915, 0.3081, 0], ["P", "2a", 0, 0, 0]], "relaxed_in": "r²SCAN+rVV10", "starting_structure": "a calculated one from the Alexandria database"}, "values": {"mean_charges_e": {"Ba": 1.0, "P": -2.0}, "mean_basin_volumes_Å3": {"Ba": 44.5, "P": 48.0}}, "ground_state": {"method": "r²SCAN+rVV10", "program": "our DFT code", "energy_above_hull_meV_per_atom": 62, "magnetic_order": "ferromagnetic", "kind_of_order_is_decided_in_this_method": false}, "notes_on_the_results": {"notes": ["The remaining notes are on the crystal's structure and ground state.", "Another structure of this formula, one from Alexandria in space group P-3m1, lies 24 meV per atom below the crystal.", "The magnetic order is undecided, since a rougher run with opposed spins, which are slight within the atomic spheres, ended near or below parallel spins and wasn't followed up. DFT often gives a metal weak moments that the real one lacks, so this one's may not be real."]}, "run_times": {"this_property": ["Our DFT code, r²SCAN+rVV10 single point with Bader charges (6 atoms, 320 k-points, spin-polarised): 21 s on 16 vCPUs (Intel Xeon)."]}}